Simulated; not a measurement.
{"formula": "PdCuGa4", "space_group": "I4/mcm", "property": "optical response and colour of a metal", "method": {"name": "r²SCAN", "program": "dft", "known_error": "In our tests on 21 metals, its reflectance near 633 nm missed the measured one by 4 percentage points in the median, but by 19 to 28 in copper, TiN and AuAl₂, and in an earlier test by 38 in VN."}, "notes": ["The spectrum is that of independent particles, without local fields or spin–orbit coupling. The free electrons' damping isn't calculated, but taken as 0.1 eV. The transitions between bands are smeared by 0.1 eV, and their lifetimes, which would smooth peaks and dips, are left out.", "A reflectance is a flat surface's at normal incidence, and the colour is that of its mirror reflection in daylight. They and ε are means over polarisations. The film is free-standing and has that mean ε, and the sunlight is AM1.5G. The sphere is far smaller than the wavelength, and a value for a range is a mean over photon energy. The dip is the lowest clear local minimum from 390 to 750 nm, and its place is only rough.", "The lowest plasmon is taken as the first energy at which ε₁ rises through zero with an ε₂ under 2, or under 5 if that zero is sharp. The strongest peak of energy loss can lie far higher. Over 8 eV ε₁ often grazes zero, so the plasmon can be many eV wide, and another zero could have counted. Its energy hasn't been tested against measurement."], "structure": {"cell": {"a": 6.081, "c": 10.29}, "sites": [["Pd", "4a", 0, 0, 0.25], ["Cu", "4c", 0, 0, 0], ["Ga", "16l", 0.153, 0.653, 0.1297]], "relaxed_in": "r²SCAN", "starting_structure": "a calculated one from the Alexandria database"}, "values": {"unscreened_plasma_energy_of_free_electrons_eV": 6.89, "polarisation_of_plasmon_and_onset": "none, as they are those of the mean ε", "lowest_plasmon_eV": 14.8, "interband_onset_eV": null, "reflectance_percent": {"450 nm": 59, "550 nm": 70, "633 nm": 72, "650 nm": 73}, "permittivity_at_633_nm": {"ε1": -16, "ε2": 18}, "dip_in_reflectance": {"wavelength_nm": 460, "reflectance_percent": 59}, "interband_ε2": {"0.5 eV": 91, "0.75 eV": 69, "1 eV": 44, "1.25 eV": 35, "1.5 eV": 26, "2 eV": 18, "3 eV": 16, "5 eV": 5.7}, "plasmonic_quality_−ε1/ε2_at_633_nm": 0.85, "colour_CIELAB": {"L*": 86, "a*": -1, "b*": 8, "C*": 8}, "sunlight_absorbed_by_an_opaque_piece_percent": 24, "daylight_through_a_10_nm_film_percent": 22, "width_of_hyperbolic_range_eV": 0.0, "absorption_of_a_small_sphere_in_water_um2_per_um3": {"400 to 700 nm": 14, "700 to 1350 nm": 2.5}, "mean_interband_ε2_from_800_to_2500_nm": 49}, "ground_state": {"method": "r²SCAN", "program": "dft", "energy_above_hull_meV_per_atom": 66, "magnetic_order": "none"}, "notes_on_the_results": {"notes": ["With the transitions between bands, the lowest plasmon lies at 14.80 eV, where the mean ε₁ rises through zero and ε₂, with the free electrons' part, is 0.61.", "Up to 8 eV, the mean ε₂ of the transitions between bands has a local peak of 17 at 2.9 eV. It is already over 1 at 0.3 eV, the lowest energy that is looked at, so no onset is given. A clear window, in which it stays under 1 just above the plasmon, is looked for only where the plasmon lies under 5 eV.", "At 633 nm, depending on the polarisation, it reflects 73% across c and 70% along c, a contrast of 2 points by the unrounded values.", "The absorption of a small sphere of it in water has no strong, clear peak between 0.5 and 5 eV, but rises to 92 μm² per μm³ by 5 eV. The sphere's plasmon needs ε₁ near −3.5 and a small ε₂."]}, "run_times": {"this_property": ["r²SCAN single point with independent-particle optics (12 atoms, 7×7×7 k-mesh, 158 bands, k·p interpolation between the k-points): 1.9 min on 4 vCPUs (AMD EPYC)."]}}